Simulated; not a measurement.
{"formula": "RbKNa2Te2", "space_group": "P4mm", "property": "orbital make-up of the electronic states", "method": {"name": "r²SCAN+rVV10, with Löwdin's projections of the states", "program": "our DFT code", "known_error": "In our tests on 61 crystals, our DFT code and VASP agreed within 0.05 eV on a centre and 1 point on a share nine times in ten, but another choice of orbitals often changes a share by 10 to 60% of itself, and typically moves a centre by 0.1 eV, or by 0.3 for an early metal's d and 0.7 for a metal's p."}, "notes": ["Our DFT code projects the states on free atoms' orbitals, made orthogonal by Löwdin's method, and our own script averages over energy, so counts and shares are approximate.", "A shell's centre is the mean energy of the middle 80% of its filled states, over all its element's atoms, and its marks are the means around their 10% and 90% points. Its count includes its share of the bonds, so a formally empty shell has one too.", "Energies are from the valence-band top, and states are counted down to −17 eV. A shell may have gaps between its marks, so its centre is a mean and needn't be a level. Weight in a distant band can pull a mark far out, and the centre too.", "The shares of the highest filled and the lowest empty state are means over any states that are degenerate with them. Those within 0.3 eV can differ, since a flatter band nearby can outweigh that state.", "These states are calculated without spin–orbit coupling, which would split Rb 4p and Te 5p.", "The remaining notes are on the crystal's structure and ground state.", "The gap in r²SCAN+rVV10 is typically 20 to 30% too narrow, by our tests.", "With spin–orbit coupling a gap in r²SCAN+rVV10 is usually too narrow, so it needn't be nearer the real one than the gap without."], "caution": "Some of these results are doubtful; see the notes after them.", "values": {"filled_shells": {"Rb 4p": {"electrons_per_atom": 6.0, "centre_eV": -10.84, "lower_mark_eV": -10.9, "upper_mark_eV": -10.7}, "K 3p": {"electrons_per_atom": 6.0, "centre_eV": -13.84, "lower_mark_eV": -13.9, "upper_mark_eV": -13.8}, "Te 5s": {"electrons_per_atom": 1.8, "centre_eV": -9.11, "lower_mark_eV": -9.3, "upper_mark_eV": -9.0}, "Te 5p": {"electrons_per_atom": 5.3, "centre_eV": -0.69, "lower_mark_eV": -1.4, "upper_mark_eV": -0.2}}, "shares_within_0.3_eV_of_the_valence_band_top_percent": {"Te 5p": 97, "the rest": 3}, "shares_within_0.3_eV_of_the_conduction_band_bottom_percent": {"Te 5s": 25, "Te 5p": 5, "the rest": 70}, "shares_of_the_highest_filled_state_percent": {"Te 5p": 98, "the rest": 2}, "shares_of_the_lowest_empty_state_percent": {"Te 5s": 27, "the rest": 73}}, "structure": {"cell": {"a": 5.076, "c": 8.264}, "sites": [["Rb", "1a", 0, 0, 0], ["K", "1b", 0.5, 0.5, 0.3069], ["Na", "2c", 0.5, 0, 0.6535], ["Te", "1a", 0, 0, 0.4349], ["Te", "1b", 0.5, 0.5, 0.8732]], "relaxed_in": "r²SCAN+rVV10", "starting_structure": "a calculated one from the Open Quantum Materials Database"}, "ground_state": {"method": "r²SCAN+rVV10", "program": "our DFT code", "energy_above_hull_meV_per_atom": 9, "magnetic_order": "none"}, "notes_on_the_results": {"notes": ["The highest energy at which Rb 4p holds most of the states is −10.75 eV, and the next band begins 1.35 eV above that. The highest energy at which K 3p holds most of the states is −13.80 eV, and the next band begins 2.85 eV above that.", "The rest of the states lies in shells that aren't named, such as most elements' outer s, or in no orbital, as between the atoms. At the conduction-band bottom it is so large that the named shells are a poor description. Most metals' empty p shells aren't projected on, so their neighbours' counts and shares take in part of that weight."]}, "run_times": {"this_property": ["Our DFT code, r²SCAN+rVV10 single point with density of states (6 atoms, 75 k-points, 847-point k-mesh for the density of states): 16 s on 16 vCPUs (Intel Xeon)."]}}